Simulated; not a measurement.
{"formula": "Ti5Sn3", "space_group": "P6_3/mcm", "property": "plasma frequency and Fermi velocity", "method": {"name": "r²SCAN", "program": "The DFT code and BoltzTraP2 26.3.1", "known_error": "In our tests on 28 metals, its plasma frequencies missed the measured ones by 13% in the median and were mostly too high, most of all in the magnets Fe and FeSn, at 1.7 and 2.6 times the measured."}, "notes": ["BoltzTraP2 interpolated the bands from 171 irreducible k-points. The sums over the Fermi surface are at 300 K, without spin–orbit coupling. The plasma frequency is Drude's, unscreened. All electrons are taken to have one mean free path λ, which isn't calculated. Correlations that make electrons heavier are left out."], "values": {"plasma_frequency_eV": 2.08, "rms_fermi_velocity_1e5_m_per_s": 2.2, "resistivity_times_mean_free_path_1e-16_ohm_m2": 26.8, "lowest_plasma_frequency_eV": 1.77, "highest_plasma_frequency_eV": 2.58, "resistivity_times_mean_free_path_along_best_axis_1e-16_ohm_m2": 19.0, "resistivity_times_mean_free_path_along_worst_axis_1e-16_ohm_m2": 33.9}, "structure": {"cell": {"a": 8.04, "c": 5.426}, "sites": [["Ti", "4d", "1/3", "2/3", 0], ["Ti", "6g", 0.2441, 0, 0.25], ["Sn", "6g", 0.6088, 0, 0.25]], "relaxed_in": "r²SCAN", "starting_structure": "a measured one from the Crystallography Open Database"}, "ground_state": {"method": "r²SCAN", "program": "dft", "energy_above_hull_meV_per_atom": 0, "magnetic_order": "none"}, "notes_on_the_results": {"notes": ["The plasma frequency is 1.77 eV in the ab plane and 2.58 along c, with a root mean square of 2.08.", "The resistivity times λ is 33.9 × 10⁻¹⁶ Ω m² in the ab plane and 19.0 along c, with a harmonic mean of 26.8."]}, "run_times": {"this_property": ["r²SCAN single point with band energies, 5 runs (16 atoms, 200 k-points): from 11 s (bands at 35 k-points) to 67 s (bands at 320 k-points) on 16 vCPUs (AMD EPYC), summing to 2.5 min.", "BoltzTraP2, band interpolation and Boltzmann transport, 3 runs (16 atoms): from 3 s (11 bands, 35 irreducible k-points) to 4 s (12 bands, 171 irreducible k-points) on 4 vCPUs (AMD EPYC), summing to 10 s.", "Together these used 41 vCPU-minutes."]}}